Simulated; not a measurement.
{"formula": "Y2RhZn6", "space_group": "P-3m1", "property": "plasma frequency and Fermi velocity", "method": {"name": "r²SCAN", "program": "The DFT code and BoltzTraP2 26.3.1", "known_error": "In our tests on 28 metals, its plasma frequencies missed the measured ones by 13% in the median and were mostly too high, most of all in the magnets Fe and FeSn, at 1.7 and 2.6 times the measured."}, "notes": ["BoltzTraP2 interpolated the bands from 394 irreducible k-points. The sums over the Fermi surface are at 300 K, without spin–orbit coupling. The plasma frequency is Drude's, unscreened. All electrons are taken to have one mean free path λ, which isn't calculated. Correlations that make electrons heavier are left out."], "values": {"plasma_frequency_eV": 3.92, "rms_fermi_velocity_1e5_m_per_s": 4.25, "resistivity_times_mean_free_path_1e-16_ohm_m2": 15.0, "lowest_plasma_frequency_eV": 3.83, "highest_plasma_frequency_eV": 4.09, "resistivity_times_mean_free_path_along_best_axis_1e-16_ohm_m2": 13.1, "resistivity_times_mean_free_path_along_worst_axis_1e-16_ohm_m2": 16.2}, "structure": {"cell": {"a": 5.599, "c": 5.761}, "sites": [["Y", "2d", "1/3", "2/3", 0.1473], ["Rh", "1a", 0, 0, 0], ["Zn", "6i", 0.176, 0.824, 0.6673]], "relaxed_in": "r²SCAN", "starting_structure": "a calculated one from the Alexandria database"}, "ground_state": {"method": "r²SCAN", "program": "dft", "energy_above_hull_meV_per_atom": 57, "magnetic_order": "none"}, "notes_on_the_results": {"notes": ["The plasma frequency is 3.83 eV in the ab plane and 4.09 along c, with a root mean square of 3.92. On their own k-mesh, these sums have 0.56 states per eV and atom at the Fermi level.", "The resistivity times λ is 16.2 × 10⁻¹⁶ Ω m² in the ab plane and 13.1 along c, with a harmonic mean of 15.0."]}, "run_times": {"this_property": ["r²SCAN single point with band energies (9 atoms, 336 k-points, bands at 62 k-points): 13 s on 4 vCPUs (AMD EPYC).", "r²SCAN single point with band energies, 4 runs (9 atoms, 336 k-points): from 10 s (bands at 162 k-points) to 16 s (bands at 320 k-points) on 16 vCPUs (AMD EPYC), summing to 52 s.", "BoltzTraP2, band interpolation and Boltzmann transport, 3 runs (9 atoms, 5 bands): from 4 s (162 irreducible k-points) to 5 s (62 irreducible k-points) on 4 vCPUs (AMD EPYC), summing to 13 s.", "Together these used 16 vCPU-minutes."]}}